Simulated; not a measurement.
{"formula": "Zn2TeSe", "space_group": "P3m1", "property": "point defect", "of": {"defect": "Li on Zn's site", "site": ["Zn", "1a", 0, 0, 0]}, "method": {"name": "r²SCAN+rVV10 supercell at one k-point, searched from several starting structures in PBEsol, corrected for its size, and set against HSE06's band edges", "program": "VASP 6.6.1, with our DFT code for the band edges and the permittivity, and pydefect 0.10.1 for the correction", "known_error": "Twenty-four acceptors' levels were 0.26 eV from measured ones on average, and mostly too deep; formation energies were 0.5 eV off for Schottky and Frenkel pairs, nearly all in halides, and a like calculation of neutral oxygen vacancies was 0.8 eV off."}, "notes": ["Only the nearest neighbours are listed, so longer bonds may be left out.", "The remaining notes are on the crystal's structure and ground state.", "Without spin–orbit coupling, a narrow gap in r²SCAN+rVV10 of a compound of Sb, Te, Hg or Tl can be too wide as well as too narrow.", "With spin–orbit coupling a gap in r²SCAN+rVV10 is usually too narrow, so it needn't be nearer the real one than the gap without."], "caution": "Some of these results are doubtful; see the notes after them.", "structure": {"cell": {"a": 4.139, "c": 6.809}, "sites": [["Zn", "1a", 0, 0, 0], ["Zn", "1b", "1/3", "2/3", 0.4679], ["Te", "1a", 0, 0, 0.613], ["Se", "1b", "1/3", "2/3", 0.1092]], "relaxed_in": "r²SCAN+rVV10", "starting_structure": "a calculated one from the Alexandria database"}, "values": {"host_band_gap_eV": 1.5, "stable_charges": [0, -1], "transition_levels": [{"charges": "0/-1", "above_valence_band_eV": 0.08, "below_conduction_band_eV": 1.42, "kind": "shallow acceptor"}], "formation_energy_with_fermi_level_at_valence_band_top_eV": {"0": 0.47, "-1": 0.54}, "formation_energy_with_fermi_level_in_mid_gap_eV": -0.21, "growth_for_these_energies": {"favours_the_defect": "most", "chemical_potentials_from_elements_at_0_K_eV": {"Li": -1.84, "Zn": -1.07}, "in_equilibrium_with": ["the phases into which the crystal would decompose, in its place", "elemental Te", "solid ZnSe from the Materials Project", "solid ZnTe from the Materials Project", "solid Li₂Se from the Materials Project"]}}, "ground_state": {"method": "r²SCAN+rVV10", "program": "our DFT code", "energy_above_hull_meV_per_atom": 36, "magnetic_order": "none"}, "notes_on_the_results": {"notes": ["Charges from +1 to −1 were calculated, in a supercell of 48 atoms whose images lie 10.7 Å apart. There, at one mean-value k-point, away from Γ, VASP relaxed nine defect structures with PBEsol, and then, with r²SCAN+rVV10, the best at each charge that the defect held. A relaxation stops, often at its first step in the second functional, once it is predicted to gain under 4 meV more in the first or 8 meV in the second, and that gain is counted. One that runs out of steps may have up to 50 meV left. The size correction (after Kumagai and Oba) uses a static permittivity of 9.7 to 10.1 by axis. Of two sites it is on the one that is lowest at a charge of −1, by 0.46 eV in PBEsol. Its other charges were started only there, and on another site its levels may differ.", "Aligned by the mean electrostatic potential, HSE06's valence-band top lies 0.26 eV below r²SCAN+rVV10's, and its conduction-band bottom 0.26 eV above r²SCAN+rVV10's, whose gap is 0.99 eV with the supercell's settings. These values leave out spin–orbit coupling, which narrows the ground state's gap by 0.26 eV. Unless it is said below, a deep level stays put while those edges move, so its depth changes by that edge's shift.", "The level (0/−1) is shallow: no deeper state of its hole was found by a search that began in PBEsol, and a hydrogen-like model with a calculated band mass of 0.56 free-electron masses binds it by roughly 0.079 eV.", "At a charge of −1, it has 3 Se at 2.56 Å and 1 Te at 2.72 Å, where Zn had 3 Se at 2.50 Å and 1 Te at 2.63 Å.", "These energies put the crystal 36 meV per atom above its competing phases of other formulas, so it is taken as level with them, which narrows the chemical potentials' range or fixes them.", "With the Fermi level less than 0.96 eV below the conduction-band bottom its energy is below zero, so it would form until it had pushed the Fermi level back.", "The remaining notes are on the crystal's structure and ground state.", "Another structure of this formula, one from Alexandria in space group I-42d, lies 22 meV per atom below the crystal."]}, "run_times": {"this_property": ["Our DFT code, r²SCAN single point, 2 runs (4 atoms): 5 s (144 k-points) and 7 s (450 k-points) on 4 vCPUs (AMD EPYC).", "Our DFT code, r²SCAN single point with band energies, 2 runs (4 atoms, 144 k-points): 5 s (bands at 4 k-points) and 9 s (bands at 82 k-points) on 4 vCPUs (AMD EPYC).", "Our DFT code, HSE06 single point (4 atoms, 196 k-points): 19 s on 16 vCPUs (AMD EPYC).", "Our DFT code, r²SCAN single point with band energies (4 atoms, 240 k-points, bands at 4 k-points): 5 s on 4 vCPUs (AMD EPYC).", "Our DFT code, r²SCAN DFPT Γ-point phonons, permittivity and Born charges with their ground state (4 atoms, 288 k-points, 972-point k-mesh for the density and further k-points of its own for the field's response): 25 s on 16 vCPUs (AMD EPYC).", "pydefect, finite-size charge corrections, 8 runs: 2 to 3 s each on 4 vCPUs (AMD EPYC), summing to 17 s.", "Its runs, timed or not, include those on the perfect crystal, and any on an element, but not those behind its hull of competing phases."]}}